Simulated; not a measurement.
{"formula": "C8H17NO8", "space_group": "P-1", "property": "spin–orbit splittings at the band edges", "method": {"name": "r²SCAN with spin–orbit coupling", "program": "dft", "known_error": "In our tests on 11 semiconductors with no atom heavier than tellurium, r²SCAN's split-off energies were typically 5% under the measured ones (in Carrier and Wei, arXiv:cond-mat/0403409), while its gaps are usually too narrow, and its spin splittings have had only one test against measurement (Sakano et al., arXiv:1205.3005)."}, "notes": ["The bands, and so the gap, were made self-consistent with spin–orbit coupling, with no atom moved.", "The crystal has an inversion, which with time reversal keeps every level twofold, so no band's spins are split.", "Coordinates of k are in the reciprocal axes of the conventional cell.", "The remaining notes are on the crystal's structure and ground state.", "In a crystal of molecules, the gap in r²SCAN+rVV10 was typically 35 to 45% narrower than by G₀W₀ in our tests."], "values": {"r²SCAN_gap_without_the_coupling_eV": 4.85, "r²SCAN_gap_with_the_coupling_eV": 4.85, "valence_top_at": "near k = (0.44, −0.04, 0.25)", "conduction_bottom_at": "Γ", "valence_spin_splitting_meV": 0, "valence_spin_splitting_coefficient_α_eV_Å": 0, "conduction_spin_splitting_meV": 0, "conduction_spin_splitting_coefficient_α_eV_Å": 0}, "structure": {"cell": {"a": 7.583, "b": 8.039, "c": 9.995, "alpha": 98.72, "beta": 106.97, "gamma": 105.23}, "sites": [["C", "2i", 0.0705, 0.171, 0.3892], ["C", "2i", 0.087, 0.7856, 0.5579], ["C", "2i", 0.2269, 0.3467, 0.4069], ["C", "2i", 0.2794, 0.8155, 0.2093], ["C", "2i", 0.2865, 0.5623, 0.0388], ["C", "2i", 0.3109, 0.9264, 0.1037], ["C", "2i", 0.3147, 0.6845, 0.9406], ["C", "2i", 0.3954, 0.3121, 0.3678], ["H", "2i", 0.077, 0.8745, 0.8174], ["H", "2i", 0.1099, 0.5368, 0.3725], ["H", "2i", 0.1388, 0.0959, 0.4591], ["H", "2i", 0.1242, 0.7568, 0.1895], ["H", "2i", 0.1329, 0.4883, 0.0122], ["H", "2i", 0.1677, 0.2935, 0.7004], ["H", "2i", 0.1784, 0.1379, 0.772], ["H", "2i", 0.2399, 0.0274, 0.1097], ["H", "2i", 0.2483, 0.6112, 0.8278], ["H", "2i", 0.2835, 0.4181, 0.521], ["H", "2i", 0.3223, 0.5814, 0.2525], ["H", "2i", 0.351, 0.8944, 0.3206], ["H", "2i", 0.3638, 0.4668, 0.0324], ["H", "2i", 0.4065, 0.8017, 0.5852], ["H", "2i", 0.4673, 0.9915, 0.1284], ["H", "2i", 0.4705, 0.7493, 0.9628], ["H", "2i", 0.5142, 0.7149, 0.2238], ["O", "2i", 0.0028, 0.9336, 0.7539], ["O", "2i", 0.026, 0.6852, 0.4325], ["O", "2i", 0.1473, 0.4469, 0.3168], ["O", "2i", 0.2247, 0.8172, 0.9595], ["O", "2i", 0.2563, 0.2581, 0.7753], ["O", "2i", 0.2609, 0.8503, 0.6407], ["O", "2i", 0.4457, 0.367, 0.2732], ["O", "2i", 0.4818, 0.2211, 0.4486], ["N", "2i", 0.3615, 0.6681, 0.1913]], "relaxed_in": "r²SCAN+rVV10", "starting_structure": "a measured one from the Crystallography Open Database"}, "ground_state": {"method": "r²SCAN+rVV10", "program": "dft", "energy_above_hull_meV_per_atom": 160, "magnetic_order": "none"}, "notes_on_the_results": {"notes": ["Without the coupling, neither edge is a threefold level that lies clear of the other bands, so no split-off energy is given."]}, "run_times": {"this_property": ["r²SCAN single point, 2 runs (68 atoms): 8 s (18 k-points) and 14 s (80 k-points) on 16 vCPUs (AMD EPYC).", "r²SCAN single point with band energies, 2 runs (68 atoms, 18 k-points): 13 s (bands at 30 k-points) and 27 s (bands at 107 k-points) on 16 vCPUs (AMD EPYC).", "r²SCAN+SOC single point with band energies (68 atoms, 18 k-points, with a search for the band edges over many further k-points): 23 s on 16 vCPUs (AMD EPYC).", "Together these used 23 vCPU-minutes."]}}